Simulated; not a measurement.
{"formula": "Sr2LaPaBi4", "space_group": "P2/m", "property": "effective masses", "method": {"name": "r²SCAN+rVV10 without spin–orbit coupling or phonons, as the bare bands' conductivity masses, averaged over each edge's carriers at 300 K", "program": "Our DFT code and BoltzTraP2 26.3.1"}, "notes": ["A carrier's mass is the harmonic mean over directions.", "The distance to the next band is the least at one k-point, among the states within 0.1 eV of the edge.", "In reality an actinide's 5f bands are much changed by spin–orbit coupling and by correlation, which are left out, so the figures for any edge that is made of them are only a rough guide.", "Coordinates of k are in the reciprocal axes of the conventional cell.", "The remaining notes are on the crystal's structure and ground state.", "Few compounds of Pa have been made, so a missing competing phase is likelier than usual.", "The ground state's two gaps alone don't show whether spin–orbit coupling has inverted the bands.", "Without spin–orbit coupling, the gap in r²SCAN+rVV10 of a compound of Pb, Bi or Po can be far wider than the real one, as it is in PbTe and Bi₂Te₃.", "With spin–orbit coupling a gap in r²SCAN+rVV10 is usually too narrow, unless the bands are inverted, so it needn't be nearer the real one than the gap without."], "caution": "Some of these results are doubtful; see the notes after them.", "structure": {"cell": {"a": 8.076, "b": 4.673, "c": 8.121, "beta": 109.23}, "sites": [["Sr", "1a", 0, 0, 0], ["Sr", "1e", 0.5, 0.5, 0], ["La", "1f", 0, 0.5, 0.5], ["Pa", "1g", 0.5, 0, 0.5], ["Bi", "2m", 0.2588, 0, 0.7305], ["Bi", "2n", 0.271, 0.5, 0.2752]], "relaxed_in": "r²SCAN+rVV10", "starting_structure": "a calculated one from the Alexandria database"}, "values": {"electron_mass_mₑ": 5.6, "electron_masses_by_direction_mₑ": {"along b": 3.1, "at 6° from [101]": 5.5, "at 6° from [10−1]": 27}, "electron_density_of_states_mass_mₑ": 5.8, "effective_density_of_conduction_states_at_300_K_per_cm3": 3.5e+20, "conduction_bottom_at": "Γ", "distance_to_the_next_conduction_band_eV": 0.0, "hole_mass_mₑ": 0.44, "hole_masses_by_direction_mₑ": {"at 12° from [101]": 0.22, "along b": 0.57, "at 11° from [10−1]": 2.1}, "hole_density_of_states_mass_mₑ": 0.67, "effective_density_of_valence_states_at_300_K_per_cm3": 1.4e+19, "valence_top_at": "zone-boundary point k = (0.5, 0, −0.5)", "distance_to_the_next_valence_band_eV": 0.04}, "ground_state": {"method": "r²SCAN+rVV10", "program": "our DFT code", "energy_above_hull_meV_per_atom": 14, "magnetic_order": "none"}, "repeats": [{"of": "a calculation of effective masses", "report": ["Carrier masses, on the structure that our DFT code relaxed, by BoltzTraP2 on VASP's bands in r²SCAN+rVV10 without spin–orbit coupling, whose gap is 0.45 eV. They are averaged over the carriers in all of a band edge's valleys at 300 K, with one relaxation time. Below, k is in the reciprocal axes of the conventional cell.", "Electrons, whose edge lies at Γ: 3.09 mₑ along b, 5.32 at 6° from [101] and 26.6 at 6° from [10−1], with a harmonic mean of 5.46. Their density-of-states mass, with all bands and valleys, is 5.83 mₑ. At the edge's own wavevector, the next band lies 0.11 eV higher. Among the states within 0.1 eV of the edge, that vertical distance falls to zero.", "Holes, whose edge lies at the zone-boundary point k = (0.5, 0, −0.5): 0.22 mₑ at 12° from [101], 0.57 along b and 2.11 at 11° from [10−1], with a harmonic mean of 0.44. Their density-of-states mass, with all bands and valleys, is 0.67 mₑ. At the edge's own wavevector, the next band lies 0.31 eV lower. Among the states within 0.1 eV of the edge, that vertical distance falls to about 0.04 eV.", "Each run chooses its own uniform k-mesh, which here has 200 points, so part of any difference from another run may be the mesh's.", "In reality an actinide's 5f bands are much changed by spin–orbit coupling and by correlation, which are left out, so the figures for any edge that is made of them are only a rough guide."], "run_times": {"this_calculation": ["BoltzTraP2, band interpolation and Boltzmann transport (8 atoms, 10 bands, 601 irreducible k-points): 35 s on 4 vCPUs (AMD EPYC)."]}}], "notes_on_the_results": {"notes": ["Spin–orbit coupling, which is left out, takes much of HSE06's gap, so the real masses may be far from these, and even several times lighter.", "HSE06 puts the valence top at Γ, so the holes' masses may differ from these.", "With spin–orbit coupling the conduction bottom is at a point near k = (0.33, 0.5, 0.33), so the electrons' masses may differ from these.", "With spin–orbit coupling HSE06 leaves little or no gap, so the real crystal may be a semimetal without these band edges."], "on_the_method": {"known_error": "We have no test on bands as narrow as its electrons', whose masses depend strongly on the functional, and whose real carriers often hop as small polarons."}}, "run_times": {"this_property": ["Our DFT code, r²SCAN+rVV10 single point with band energies, 5 runs (8 atoms, 80 k-points): from 7 s (bands at 63 k-points) to 21 s (bands at 320 k-points) on 16 vCPUs, summing to 77 s.", "Our DFT code, r²SCAN+rVV10 single point with band energies (8 atoms, 80 k-points, bands at 36 k-points): 23 s on 4 vCPUs (Intel Xeon).", "BoltzTraP2, band interpolation and Boltzmann transport (8 atoms, 10 bands, 601 irreducible k-points): 34 s on 4 vCPUs (AMD EPYC).", "Together these used 24 vCPU-minutes."]}}